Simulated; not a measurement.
{"formula": "Ti8FeRh3", "space_group": "P4/mmm", "property": "orbital make-up of the electronic states", "method": {"name": "r²SCAN, with Löwdin's projections of the states", "program": "our DFT code", "known_error": "In our tests on 61 crystals, our DFT code and VASP agreed within 0.05 eV on a centre and 1 point on a share nine times in ten, but another choice of orbitals often changes a share by 10 to 60% of itself, and typically moves a centre by 0.1 eV, or by 0.3 for an early metal's d and 0.7 for a metal's p."}, "notes": ["Our DFT code projects the states on free atoms' orbitals, made orthogonal by Löwdin's method, and our own script averages over energy, so counts and shares are approximate.", "A shell's centre is the mean energy of the middle 80% of its filled states, over all its element's atoms, and its marks are the means around their 10% and 90% points. Its count includes its share of the bonds, so a formally empty shell has one too.", "Energies are from the Fermi level, and states are counted down to −12 eV, or −17 for Ti 3d. A shell may have gaps between its marks, so its centre is a mean and needn't be a level. Weight in a distant band can pull a mark far out, and the centre too.", "Densities of states are of both spins, and are converged to about 5%, except beside narrow peaks and in dips. Those at the Fermi level are averaged over about 0.1 eV, so beside a steep edge they take in its tail.", "The rest of the states lies in shells that aren't named, such as most elements' outer s, or in no orbital, as between the atoms. Most metals' empty p shells aren't projected on, so their neighbours' counts and shares take in part of that weight.", "The remaining notes are on the crystal's structure and ground state.", "r²SCAN puts the magnetic metals Cr, Fe and Co too low in energy beside many of their compounds, so one that has been made can seem unstable, most of all where that element is among its competing phases."], "caution": "The crystal's structure or ground state is in some doubt; see the notes after the results.", "structure": {"cell": {"a": 3.037, "c": 19.463}, "sites": [["Ti", "2g", 0, 0, 0.1658], ["Ti", "2g", 0, 0, 0.3286], ["Ti", "2h", 0.5, 0.5, 0.0739], ["Ti", "2h", 0.5, 0.5, 0.4183], ["Fe", "1a", 0, 0, 0], ["Rh", "1b", 0, 0, 0.5], ["Rh", "2h", 0.5, 0.5, 0.2471]], "relaxed_in": "r²SCAN", "starting_structure": "a calculated one, made by putting other elements into a structure from the Materials Project or the Crystallography Open Database and relaxing it with the learned potential PET-OMat"}, "values": {"filled_shells": {"Ti 3d": {"electrons_per_atom": 2.9, "centre_eV": -1.57, "lower_mark_eV": -3.9, "upper_mark_eV": -0.3}, "Fe 3d": {"electrons_per_atom": 7.0, "centre_eV": -1.71, "lower_mark_eV": -2.8, "upper_mark_eV": -0.6}, "Rh 4d": {"electrons_per_atom": 8.3, "centre_eV": -3.43, "lower_mark_eV": -4.6, "upper_mark_eV": -1.9}}, "states_at_the_fermi_level_per_eV_per_atom": 0.55, "mean_states_per_eV_per_atom_in_ranges_from_the_fermi_level": {"−1.5 to 0 eV": 1.11, "−0.3 to 0 eV": 0.77, "0 to 0.3 eV": 0.51, "0 to 1.5 eV": 1.11}, "shares_at_the_fermi_level_percent": {"Ti 3d": 66, "Rh 4d": 8, "Fe 3d": 8, "the rest": 18}, "states_at_the_fermi_level_per_eV_per_atom_of_its_element": {"Ti 3d": 0.54, "Fe 3d": 0.51, "Rh 4d": 0.18}}, "ground_state": {"method": "r²SCAN", "program": "our DFT code", "energy_above_hull_meV_per_atom": 21, "magnetic_order": "ferrimagnetic", "kind_of_order_is_decided_in_this_method": false}, "notes_on_the_results": {"notes": ["Within 1.5 eV of the Fermi level the density of states, per eV and atom and averaged over about 0.1 eV, is highest (2.45) at +1.35 eV. Within 1.5 eV of the Fermi level it is lowest (0.51) at +0.15 eV.", "The remaining notes are on the crystal's structure and ground state.", "The magnetic order is undecided, since the lowest states are too close to rank with confidence. DFT often gives a metal weak moments that the real one lacks, so this one's may not be real."]}, "run_times": {"this_property": ["Our DFT code, r²SCAN single point with density of states (12 atoms, 432 k-points, 1,936-point k-mesh for the density of states, spin-polarised): 4.9 min on 16 vCPUs (AMD EPYC)."]}}